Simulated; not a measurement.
{"formula": "RbLiSrI4", "space_group": "P2_1/m", "property": "electric field gradients and quadrupole couplings", "method": {"name": "r²SCAN+rVV10", "program": "dft", "known_error": "In our tests on 74 crystals, 83 quadrupole couplings of various elements lay typically 10% from the measured ones, and within 25% four times in five, though small ones can be far off."}, "notes": ["The gradients are for atoms at rest. Vzz is the tensor's principal value of largest size. A coupling is the size of eQVzz/h, for the isotope's tabulated quadrupole moment Q (Stone, IAEA, INDC(NDS)-0833, 2021). A site's number counts its element's sites in the structure's order.", "Spin–orbit coupling is left out, which can move the gradients at and beside I. In our tests it moved some heavy elements' by next to nothing, and Bi's in Bi₂Se₃ by over half.", "The remaining notes are on the crystal's structure and ground state.", "The gap of a halide in r²SCAN+rVV10 is typically 25 to 35% too narrow, by our tests.", "With spin–orbit coupling a gap in r²SCAN+rVV10 is usually too narrow, so it needn't be nearer the real one than the gap without."], "structure": {"cell": {"a": 7.584, "b": 7.934, "c": 9.787, "beta": 108.97}, "sites": [["Rb", "2e", 0.2327, 0.25, 0.0552], ["Li", "2e", 0.7715, 0.25, 0.6847], ["Sr", "2e", 0.2294, 0.25, 0.5569], ["I", "2e", 0.5564, 0.25, 0.4076], ["I", "2e", 0.5774, 0.25, 0.8685], ["I", "4f", 0.0183, 0.507, 0.725]], "relaxed_in": "r²SCAN+rVV10", "starting_structure": "a calculated one from the Alexandria database"}, "values": {"sites": {"Rb": {"Vzz_1e21_V_per_m2": -2.02, "asymmetry": 0.36, "isotope": "87Rb", "quadrupole_coupling_size_MHz": 6.53, "highest_NQR_line_MHz": 3.33}, "Li": {"Vzz_1e21_V_per_m2": -0.026, "asymmetry": 0.51, "isotope": "7Li", "quadrupole_coupling_size_MHz": 0.025, "highest_NQR_line_MHz": 0.013}, "Sr": {"Vzz_1e21_V_per_m2": 3.81, "asymmetry": 0.75, "isotope": "87Sr", "quadrupole_coupling_size_MHz": 28.1, "highest_NQR_line_MHz": 4.47}, "I1": {"Vzz_1e21_V_per_m2": -3.33, "asymmetry": 0.5, "Vzz_axis": "along b", "isotope": "127I", "quadrupole_coupling_size_MHz": 55.5, "highest_NQR_line_MHz": 15.9}, "I2": {"Vzz_1e21_V_per_m2": -7.19, "asymmetry": 0.15, "Vzz_axis": "along b", "isotope": "127I", "quadrupole_coupling_size_MHz": 120, "highest_NQR_line_MHz": 35.7}, "I3": {"Vzz_1e21_V_per_m2": -7.26, "asymmetry": 0.16, "Vzz_axis": "towards a neighbouring Li", "isotope": "127I", "quadrupole_coupling_size_MHz": 121, "highest_NQR_line_MHz": 36.0}}}, "ground_state": {"method": "r²SCAN+rVV10", "program": "dft", "energy_above_hull_meV_per_atom": 29, "magnetic_order": "none"}, "notes_on_the_results": {"notes": ["By Löwdin's projections, I1's p orbital along the axis of Vzz holds 1.87 electrons, and the two across it 1.84 each on average; I2's p orbital along the axis of Vzz holds 1.91 electrons, and the two across it 1.85 each on average; I3's p orbital along the axis of Vzz holds 1.87 electrons, and the two across it 1.83 each on average. These counts move charge from anions to cations, so they compare only between sites with like neighbours, and to about 0.03 electron. In our tests an imbalance of under 0.2 electron followed the gradient poorly."]}, "run_times": {"this_property": ["r²SCAN+rVV10 single point with electric field gradients (14 atoms, 72 k-points): 14 s on 16 vCPUs (Intel Xeon).", "r²SCAN+rVV10 single point (14 atoms, 72 k-points): 19 s on 16 vCPUs (Intel Xeon).", "Together these used 8.8 vCPU-minutes."]}}